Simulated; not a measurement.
{"formula": "Nb0.5Mn0.5B2", "space_group": "P6/mmm", "property": "random alloy", "of": {"alloy": "Nb1-xMnxB2", "x": 0.5}, "method": {"name": "r²SCAN on a special quasirandom cell of 60 atoms, at 0 K and without the entropy of mixing", "program": "The DFT code, and icet 4.0 for the arrangement", "known_error": "We have no test on such alloys, and in our tests on eight alloys of two metals, the mixing energy missed the measured or fitted one by 17 meV per atom on average, and by 48 in Cu–Au."}, "notes": ["In our tests on metals, r²SCAN made strong magnets' moments 14% too large on average, and gave moments to many that have no magnetic order, which can also shift a mixing energy.", "The distances are means over each shared site's 12 nearest atoms.", "Our list of phases has no other structure of this formula, so none was compared."], "values": {"mixing_energy_meV_per_atom": 29.4, "interaction_parameter_eV_per_shared_site": 0.353, "formation_energy_eV_per_atom": -0.515, "net_spin_moment_μB_per_atom": null, "mean_sizes_of_spin_moments_in_atomic_spheres_μB": {"Mn": 3.28}, "density_g_per_cm3": 6.0, "volume_Å3_per_atom": 8.82, "volume_above_vegards_law_percent": 3.3, "mean_nearest_neighbour_distances_Å": {"Nb–B": 2.43, "Mn–B": 2.39}}, "structure": {"cell": {"a": 3.046, "c": 3.293}, "sites": [[{"Nb": 0.5, "Mn": 0.5}, "1a", 0, 0, 0], ["B", "2d", "1/3", "2/3", 0.5]], "relaxed_in": "r²SCAN", "starting_structure": "one between the relaxed NbB2 and MnB2, both begun in the structure of NbB2, which is a calculated one from the Materials Project"}, "ground_state": {"method": "r²SCAN", "program": "dft", "energy_above_hull_meV_per_atom": 56}, "notes_on_the_results": {"notes": ["Among measured and predicted phases the hull is of Nb5B12 (R-3m), MnB (Pnma) and MnB4 (Pnnm), and lies 27 meV per atom below the end members in this structure, from which the mixing energy is taken.", "The mixing energy takes the end members on the cell's own k-points, and would be 29.3 meV per atom with them on their usual meshes. In our tests on small cells of metals, the k-points left errors of up to 4 meV per atom in the mixing energy.", "The cell's spins were started in the antiferromagnetic order that was found for MnB2. No other start was tried, so a lower state may exist, and a real alloy's spins may be disordered. The mixing energy is taken from each end member's own lowest state, which for NbB2 has no moments.", "The cell's net moment of 0.08 μB per atom doesn't count as a value, since it depends on how this one arrangement shares the atoms between the two directions of spin.", "The structure is the supercell's average, in NbB2's symmetry, and the atoms lie up to 0.09 Å from its sites. A learned potential took the relaxation's first steps, and DFT finished it.", "The formation energy is relative to antiferromagnetic δ-Mn (lower in r²SCAN than its usual form), bcc Nb and α-rhombohedral B."]}, "run_times": {"this_property": ["r²SCAN single point, 17 runs: from 2 s (3 atoms, 11×11×11 k-mesh, light settings) to 26 s (3 atoms, 3,600 k-points) on 4 vCPUs, summing to 2.8 min.", "r²SCAN single point, 2 runs (spin-polarised): 19 s (6 atoms, 1,800 k-points) and 4.7 min (60 atoms, 180 k-points) on 16 vCPUs (AMD EPYC).", "r²SCAN relaxation, 5 runs: from 4 s (3 atoms, 1,584 k-points, 6 steps) to 15 s (3 atoms, 1,911 k-points, spin-polarised, 9 steps) on 4 vCPUs (AMD EPYC), summing to 52 s.", "r²SCAN relaxation, 4 runs (spin-polarised): from 9 s (6 atoms, 792 k-points, 9 steps) to 6.2 min (60 atoms, 100 k-points, 5 steps) on 16 vCPUs (AMD EPYC), summing to 6.7 min.", "r²SCAN single point with band energies, 3 runs: from 6 s (3 atoms, 2,028 k-points, bands at 540 k-points) to 10 s (6 atoms, 2,048 k-points, bands at 40 k-points, spin-polarised) on 4 vCPUs (AMD EPYC), summing to 26 s.", "r²SCAN single point with band energies, 2 runs (6 atoms, 2,048 k-points, spin-polarised): 8 s (bands at 330 k-points) and 9 s (bands at 1,046 k-points) on 16 vCPUs (AMD EPYC).", "The learned potential PET-OMat, first guess at the structure, which DFT may not use (3 atoms): 8 s on 4 vCPUs (Intel Xeon).", "The learned potential PET-OMat, relaxations of the shaken end members, with the choice of their supercell (60 atoms): 14 s on 4 vCPUs (Intel Xeon).", "icet and the learned potential PET-OMat, search for a special quasirandom structure, and its relaxation to start DFT from (60 atoms): 25 s on 4 vCPUs (Intel Xeon).", "Together these used 3.5 vCPU-hours.", "Its runs, timed or not, include those on its pure end members."]}}